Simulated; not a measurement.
{"formula": "LiScUS4", "space_group": "Imma", "property": "band gap", "method": {"name": "HSE06, without phonons or spin–orbit coupling", "program": "dft", "known_error": "We have no test on such magnets, and in our tests on four magnetic dioxides of actinides HSE06 missed the measured gap by 0.3 eV on average."}, "notes": ["HSE06 with spin–orbit coupling isn't set up here for magnets.", "Spin–orbit coupling, which is left out, splits a partly filled f shell, and may change this gap markedly.", "The remaining notes are on the crystal's structure and ground state.", "A partly filled 5f shell has several states in r²SCAN, and a calculation can end in one that is up to 0.1 eV per atom above the lowest, with another gap and another ranking of the magnetic orders.", "The ground state's moments on uranium are the spins alone, without the orbital moments that spin–orbit coupling brings. The real moments on uranium, and their order, may be quite different, or they may vanish.", "r²SCAN puts the filled 5f levels of uranium too high and the empty ones too low, which can close a gap, and then makes its magnetic order unreliable.", "r²SCAN can give a metal moments that are too large, or that the real one lacks, and can choose the wrong order."], "caution": "Some of these results are doubtful; see the notes after them.", "structure": {"cell": {"a": 7.51, "b": 8.074, "c": 10.826}, "sites": [["Li", "4e", 0, 0.25, 0.6362], ["Sc", "4c", 0.25, 0.25, 0.25], ["U", "4a", 0, 0, 0], ["S", "8h", 0, 0.027, 0.2476], ["S", "8i", 0.2409, 0.25, 0.0097]], "relaxed_in": "r²SCAN", "starting_structure": "a calculated one from the Alexandria database"}, "values": {"band_gap_eV": 1.98, "gap_type": "direct", "valence_top_at": "Γ", "conduction_bottom_at": "Γ", "least_direct_gap_eV": 1.98, "band_gap_with_spin_orbit_eV": null}, "ground_state": {"method": "r²SCAN", "program": "dft", "energy_above_hull_meV_per_atom": 30, "band_gap_eV": 0.0, "band_gap_with_spin_orbit_eV": 0.0, "magnetic_order": "ferromagnetic"}, "notes_on_the_results": {"notes": ["Both edges belong to the majority spin.", "HSE06's state is the lower of two that were found with the d or f orbitals filled differently, by 7 meV per atom.", "The structure was relaxed as a metal's, since r²SCAN leaves it no gap.", "The remaining notes are on the crystal's structure and ground state.", "The ground state's bands, in r²SCAN, touch or overlap only slightly, and that functional can close a real gap."]}, "run_times": {"this_property": ["HSE06 single point with band energies (14 atoms, 48 k-points, bands at 5 k-points, spin-polarised): 4.8 min on 16 vCPUs (Intel Xeon).", "HSE06 single point with band energies (14 atoms, 48 k-points, bands at 5 k-points, spin-polarised): 4.7 min on 32 vCPUs (Intel Xeon).", "PBEsol+U single point, 2 runs (14 atoms, 2×2×2 k-mesh, spin-polarised): 10 to 79 s each on 4 vCPUs (Intel Xeon).", "PBEsol+U search for the lowest filling of the orbitals (14 atoms, 2×2×2 k-mesh, spin-polarised, light settings): 23 s on 4 vCPUs (Intel Xeon).", "Together these used 3.9 vCPU-hours."]}}